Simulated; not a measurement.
{"formula": "MgHg4S5", "space_group": "I-4m2", "property": "electric field gradients and quadrupole couplings", "method": {"name": "r²SCAN+rVV10", "program": "dft", "known_error": "These runs use's own PAW data, which differ from the ground state's."}, "notes": ["The gradients are for atoms at rest. Vzz is the tensor's principal value of largest size. A coupling is the size of eQVzz/h, for the isotope's tabulated quadrupole moment Q (Stone, IAEA, INDC(NDS)-0833, 2021). A site's number counts its element's sites in the structure's order.", "Spin–orbit coupling is left out, which can move the gradients at and beside Hg. In our tests it moved some heavy elements' by next to nothing, and Bi's in Bi₂Se₃ by over half.", "The remaining notes are on the crystal's structure and ground state.", "The ground state's two gaps alone don't show whether spin–orbit coupling has inverted the bands."], "caution": "Some of these results are doubtful; see the notes after them.", "structure": {"cell": {"a": 4.144, "c": 29.047}, "sites": [["Mg", "2a", 0, 0, 0], ["Hg", "4e", 0, 0, 0.1988], ["Hg", "4e", 0, 0, 0.4037], ["S", "2c", 0, 0.5, 0.25], ["S", "4f", 0, 0.5, 0.0448], ["S", "4f", 0, 0.5, 0.6476]], "relaxed_in": "r²SCAN+rVV10", "starting_structure": "a calculated one, made by putting other elements into a structure from the Materials Project or the Crystallography Open Database and relaxing it with the learned potential PET-OMat"}, "values": {"sites": {"Mg": {"Vzz_1e21_V_per_m2": 0.67, "asymmetry": 0.0, "isotope": "25Mg", "quadrupole_coupling_size_MHz": 3.2, "highest_NQR_line_MHz": 0.96}, "Hg1": {"Vzz_1e21_V_per_m2": -1.12, "asymmetry": 0.14, "Vzz_axis": "along c", "isotope": "201Hg", "quadrupole_coupling_size_MHz": 10.4, "highest_NQR_line_MHz": 5.24}, "Hg2": {"Vzz_1e21_V_per_m2": 1.24, "asymmetry": 0.88, "Vzz_axis": "at right angles to c", "isotope": "201Hg", "quadrupole_coupling_size_MHz": 11.6, "highest_NQR_line_MHz": 6.51}, "S1": {"Vzz_1e21_V_per_m2": 0.3, "asymmetry": 0.0, "isotope": "33S", "quadrupole_coupling_size_MHz": 0.497, "highest_NQR_line_MHz": 0.249}, "S2": {"Vzz_1e21_V_per_m2": 5.71, "asymmetry": 1.0, "isotope": "33S", "quadrupole_coupling_size_MHz": 9.59, "highest_NQR_line_MHz": 5.53}, "S3": {"Vzz_1e21_V_per_m2": 0.26, "asymmetry": 0.17, "isotope": "33S", "quadrupole_coupling_size_MHz": 0.435, "highest_NQR_line_MHz": 0.219}}}, "ground_state": {"method": "r²SCAN+rVV10", "program": "dft", "energy_above_hull_meV_per_atom": 50, "magnetic_order": "none"}, "notes_on_the_results": {"notes": ["We haven't compared a gradient at Hg1 and Hg2 with measurement, so the known error doesn't cover it.", "Where the asymmetry is near 1, Vzz's sign and axis say little.", "The remaining notes are on the crystal's structure and ground state.", "In r²SCAN+rVV10, a gap as narrow as this crystal's is often half the real one, or less."]}, "run_times": {"this_property": ["r²SCAN+rVV10 single point with electric field gradients (10 atoms, 243 k-points): 45 s on 4 vCPUs (Intel Xeon)."]}}